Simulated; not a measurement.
{"formula": "Am4O3Br4", "space_group": "Pmm2", "property": "magnetic ground state among collinear orders", "method": {"name": "r²SCAN+rVV10", "program": "dft", "known_error": "On compounds of Ce, Yb and the actinides in our tests, it told rightly whether a magnet has a net moment or is an antiferromagnet in 29 of 41, and gave moments to 30 of 43 that have no magnetic order."}, "notes": ["The moments are spins alone, and a site's is that within a sphere whose radius is about 0.4 of its atom's shortest bond.", "A label such as Am1 counts that element's sites, in the structure's order.", "The values with spin–orbit coupling rest on a further run, with no atom moved and the spins started along c. All the others leave it out.", "The polarisation is averaged over about 0.1 eV.", "Nearly all the compounds of Am from which the hull is built are copies of like elements' compounds, so a missing competing phase is likelier than usual.", "A partly filled 5f shell has several states in r²SCAN, and a calculation can end in one that is up to 0.1 eV per atom above the lowest, with another gap and another ranking of the magnetic orders. In our tests, r²SCAN's volumes for metals with moments on americium ran from 4 to 15% too large. In our tests against measurement, r²SCAN bound trivalent americium too weakly, by about 0.8 eV for each Am atom, and tetravalent by 0.4. So it can make americium divalent where it really isn't.", "The moments on americium are the spins alone, without the orbital moment. In trivalent americium, the usual kind, the orbital moment cancels the spin, so americium may really have no moment.", "Without a U, r²SCAN+rVV10 can turn an insulating oxide or halide with moments into a metal.", "r²SCAN+rVV10 can give a metal moments that are too large, or that the real one lacks, and can choose the wrong order."], "caution": "Some of these results are doubtful; see the notes after them.", "values": {"magnetic_order": "ferromagnetic", "kind_of_order_is_decided_in_this_method": false, "net_moment_μB_per_formula_unit": 26.0, "magnetisation_T": 1.23, "site_moments_μB": {"Am1": 5.63, "Am2": 5.72, "Am3": 5.63, "O1": -0.08, "O2": -0.09}, "spin_polarisation_at_fermi_level_percent": 100, "whole_band_gap_of_the_insulating_spin_eV": 3.69, "with_spin_orbit": {"sizes_of_spin_moments_μB": {"Am": 5.46}, "net_spin_moment_μB_per_formula_unit": 25.39}, "without_it_on_the_same_k_points": {"sizes_of_spin_moments_μB": {"Am": 5.65}, "net_spin_moment_μB_per_formula_unit": 26.0}, "list_of_orders": [{"order": "parallel spins", "energy_meV_per_magnetic_atom": 0}, {"order": "spins opposed in none of the Am1–Am3 pairs at 3.69 Å, none of the Am1–Am2 pairs at 3.92 Å and all of the Am2–Am3 pairs at 5.93 Å", "energy_meV_per_magnetic_atom": 1.7}, {"order": "spins opposed in all of the Am1–Am3 pairs at 3.69 Å, all of the Am1–Am2 pairs at 3.92 Å and all of the Am2–Am3 pairs at 5.93 Å", "energy_meV_per_magnetic_atom": 24}]}, "structure": {"cell": {"a": 3.91, "b": 7.8, "c": 8.052}, "sites": [["Am", "1a", 0, 0, 0], ["Am", "1b", 0, 0.5, 0.0439], ["Am", "2h", 0.5, 0.2478, 0.6949], ["O", "1c", 0.5, 0, 0.8452], ["O", "2g", 0, 0.2777, 0.8563], ["Br", "1a", 0, 0, 0.5039], ["Br", "1b", 0, 0.5, 0.5023], ["Br", "2h", 0.5, 0.2478, 0.2002]], "relaxed_in": "r²SCAN+rVV10", "starting_structure": "a guess, made by putting other elements into another crystal's structure, with its cell estimated from like compounds, by learned potentials and a fit to DFT's volumes"}, "ground_state": {"method": "r²SCAN+rVV10", "program": "dft", "energy_above_hull_meV_per_atom": 13}, "notes_on_the_results": {"notes": ["By their coarse meshes of k-points, the list's energies can be several meV off.", "The magnetic order is undecided, since the lowest states are too close to rank with confidence. One of them has opposed spins and no net moment, and the values are for another.", "This is the lowest state found from 17 collinear starts. The list's distances and energies, per Am, are from rougher runs with fewer k-points, on the structure relaxed from parallel spins. With the two compared states relaxed and with the full k-points, the best other state lies 1.7 meV per Am higher. The list leaves out further states, from +26 up.", "It is a half-metal, with its gap in the minority spin. DFT can miss strong correlation in the 5f bands of americium, so the real states at the Fermi level may be quite different.", "Spin–orbit coupling takes the ground state's density of states at the Fermi level from 0.63 to 0.92 per eV per atom. So large a change may come from a sharp peak, and is then unreliable."]}}